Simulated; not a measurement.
{"formula": "C16H13NO7Zn", "space_group": "P-1", "property": "band gap under pressure", "method": {"name": "r²SCAN+rVV10, from cells of slightly less and more volume with the shape and atoms relaxed, at 0 K", "program": "dft", "known_error": "In our tests of r²SCAN on nine mostly stiff crystals without moments, the gap's dE/d ln V was on average 1.0 eV from the measured one and its dE/dP 7 meV per GPa, though a soft crystal's error per GPa can be many times that."}, "notes": ["The remaining notes are on the crystal's structure and ground state.", "The gap in r²SCAN+rVV10 is typically 20 to 30% too narrow, by our tests."], "caution": "Some of these results are doubtful; see the notes after them.", "structure": {"cell": {"a": 7.724, "b": 9.699, "c": 10.425, "alpha": 98.03, "beta": 94.03, "gamma": 113.55}, "sites": [["N", "2i", 0.1599, 0.3942, 0.1984], ["H", "2i", 0.0442, 0.5294, 0.3059], ["H", "2i", 0.0649, 0.1054, 0.8999], ["H", "2i", 0.1113, 0.8792, 0.2775], ["H", "2i", 0.1614, 0.1133, 0.7731], ["H", "2i", 0.1494, 0.6035, 0.1705], ["H", "2i", 0.1582, 0.4379, 0.5354], ["H", "2i", 0.2793, 0.9564, 0.0592], ["H", "2i", 0.2633, 0.4444, 0.8806], ["H", "2i", 0.3322, 0.9756, 0.3381], ["H", "2i", 0.3218, 0.2081, 0.2555], ["H", "2i", 0.4091, 0.6799, 0.2969], ["H", "2i", 0.4497, 0.1089, 0.8753], ["H", "2i", 0.4552, 0.3586, 0.9666], ["Zn", "2i", 0.1654, 0.8898, 0.5266], ["C", "2i", 0.0517, 0.2555, 0.1174], ["C", "2i", 0.0647, 0.4984, 0.2047], ["C", "2i", 0.1186, 0.5935, 0.8839], ["C", "2i", 0.1249, 0.7362, 0.934], ["C", "2i", 0.244, 0.1996, 0.5644], ["C", "2i", 0.2783, 0.8461, 0.0209], ["C", "2i", 0.2679, 0.5558, 0.9195], ["C", "2i", 0.296, 0.4721, 0.5925], ["C", "2i", 0.3421, 0.4373, 0.2656], ["C", "2i", 0.3409, 0.7429, 0.6142], ["C", "2i", 0.3634, 0.3638, 0.6169], ["C", "2i", 0.4098, 0.328, 0.2897], ["C", "2i", 0.4238, 0.6659, 0.0052], ["C", "2i", 0.4289, 0.809, 0.0561], ["C", "2i", 0.4101, 0.626, 0.6411], ["C", "2i", 0.4574, 0.5921, 0.312], ["O", "2i", 0.0843, 0.153, 0.8225], ["O", "2i", 0.1114, 0.1625, 0.4716], ["O", "2i", 0.0975, 0.1481, 0.0916], ["O", "2i", 0.1658, 0.6969, 0.5667], ["O", "2i", 0.2157, 0.8842, 0.3423], ["O", "2i", 0.2842, 0.1027, 0.6169], ["O", "2i", 0.4499, 0.8827, 0.635]], "relaxed_in": "r²SCAN+rVV10", "starting_structure": "a measured one from the Crystallography Open Database"}, "values": {"gap_slope_with_pressure_meV_per_GPa": null, "gap_slope_with_log_volume_eV": null, "least_direct_gap_slope_with_log_volume_eV": null, "hydrostatic_bulk_modulus_GPa": null}, "ground_state": {"method": "r²SCAN+rVV10", "program": "dft", "energy_above_hull_meV_per_atom": 160, "band_gap_eV": 2.86, "magnetic_order": "none"}, "notes_on_the_results": {"notes": ["Under pressure the cell has a strain that costs next to nothing, so no slope is given.", "Its elastic constants didn't settle whether the structure is mechanically stable, and these results are for it with its symmetry kept.", "The remaining notes are on the crystal's structure and ground state.", "Its volume ends 6% smaller than in the measured structure from which it began. The calculation leaves out thermal and zero-point expansion."]}, "run_times": {"this_property": ["r²SCAN+rVV10 relaxation in a fixed cell, 7 runs (76 atoms, 60 k-points): from 32 s (1 step) to 3.8 min (14 steps) on 16 vCPUs, summing to 18 min."]}}